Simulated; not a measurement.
{"material": "amorphous SiO₂/largely crystalline HfO₂ with an oxide layer of 50% Sc and 50% Sr", "family": "dipole layers between amorphous silica and largely crystalline hafnia", "design": {"dopant": "Sr", "codopant": "Sc", "share": 50}, "added_cations_1e14_per_cm2": {"Sc": 3.63, "Sr": 3.63}, "method": "Learned potentials made this structure. NEP89 quenched the two films, and PET-MAD relaxed them, and then, with every mass set to 25 u, melted the middle of the stack at 5000 K, held it at 3200 K for 4.5 ps, cooled it to 1400 K in 9 ps and then to 100 K, and relaxed it. r²SCAN at 500 eV (PAW, Γ point, dipole correction) then relaxed it for up to 12 steps, towards 0.12 eV/Å. Atoms tagged 0 stayed where the potentials put them, and those tagged 2 moved as one body. The undoped stacks' and crystalline oxides' values were calculated beforehand in the DFT code, with the same PAW files. A threshold shift is the vacuum step of a blank, which is the same stack with a layer of HfO₂, less this stack's.", "check_against_measurements": "This method missed its check: for six elements, differences between mean shifts were 0.32 V off, where 0.25 was allowed and predicting no change gives 0.44. That supports a large change's direction, and not its size. The other quantities are unchecked. Measured with Sc alone, in other stacks: −0.05 V for a whole film of its oxide, with fixed charge taken out (Adachi et al., ECS Transactions 11(4), 157, 2007). Measured with Sr alone, in other stacks: the most negative of five caps of unknown dose (Kirsch et al., Applied Physics Letters, 2008), whose shifts were 0.25 to 0.6 V in size (Sivasubramani et al., VLSI Symposium 2007).", "limits": "There is no silicon channel, gate metal or fixed charge, and the layer was put at the interface by hand. The potentials have no explicit long-range electrostatics. PET-MAD's energies favour large dipoles more than r²SCAN's do, so it probably exaggerates differences between layers. The slab's free faces can set its gap. The melt's height is fixed by an assumed volume for each oxide, which the added thickness mostly repeats.", "note": "This is one small glass. Its step scatters from glass to glass by 0.6 to 1.2 V, depending on the layer, so only the mean of many is a prediction. A state's shares are as the DFT code divides it among the atoms, and another division would give other shares.", "zero_of_the_shifts": "The blank only adds HfO₂ to HfO₂, which should shift nothing, yet its vacuum step lies 0.26 ± 0.05 V from that of the stack with no layer, for an unknown cause. So the zero of these shifts is unsure by about that much, and those from the blank were mostly more negative than the measured ones.", "threshold_shift_of_all_cells_V": {"mean": -0.715, "standard_error": 0.079, "cells": 128, "mean_from_the_stack_with_no_layer": -0.45}, "r2SCAN": {"vacuum_step_hafnia_less_silica_eV": -1.363, "slab_gap_eV": 3.92, "highest_filled_state_shares": {"O": 0.92, "Si": 0.0, "Hf": 0.07, "Sc": 0.0, "Sr": 0.01}, "lowest_empty_state_shares": {"O": 0.38, "Si": 0.0, "Hf": 0.62, "Sc": 0.0, "Sr": 0.0}, "threshold_shift_V": -0.56, "largest_force_left_eV_per_angstrom": 0.075, "dopants": {"Sc": {"effective_coordination_number": 5.12, "oxygen_bond_angstrom": 2.121, "share_of_its_oxygens_on_Si": 0.29, "share_of_its_oxygens_on_Hf": 0.65}, "Sr": {"effective_coordination_number": 4.89, "oxygen_bond_angstrom": 2.525, "share_of_its_oxygens_on_Si": 0.29, "share_of_its_oxygens_on_Hf": 0.71}}, "Si_O_Si_bridges": 44, "oxygens_on_one_Si": 8, "O_O_bonds": 0}, "structure_from_the_learned_potentials": {"cell_angstrom": [10.5, 10.5, 29.0], "elements": "O O O O O Si O Si O O O O Si O Si O Si O Si O O O O Si O Si Si Si O Si O O O Si O Si Si O Si Si O O Si O O Si O Si O O O O O O O Si Si O O O O Si O O O O O O Si O O Si O O O O Hf O Hf Hf Hf Hf O O O O O O O Hf O O O O O O Hf O Hf Hf O O O O O O Hf O O O O Hf O Hf O O O Hf O Hf O O O O Hf O O O O O Hf Hf Hf O O Hf Hf O O Hf O Hf Hf Hf Sc O Sr O Sc O Sc O Sr O O O Sr O Sr Sc O O", "tags": "111010001010100110011111111010010001111111010010001100111010000001000010112111222221212221211121221211112122112121212222221122122212111112112112111111111111111111", "positions_angstrom": [[4.063, 1.913, 10.237], [2.97, 7.934, 10.066], [5.437, 7.654, 10.996], [7.817, 4.798, 8.049], [1.554, 5.869, 11.754], [1.522, 1.25, 6.298], [5.402, 3.393, 7.792], [4.64, 0.647, 6.429], [0.042, 1.593, 12.524], [2.52, 8.545, 5.478], [3.954, 4.421, 9.887], [1.077, 5.396, 6.779], [4.214, 0.558, 9.418], [9.558, 6.74, 8.01], [8.636, 4.002, 6.893], [9.365, 0.839, 9.021], [4.144, 8.651, 10.964], [3.071, 0.876, 6.184], [10.462, 2.067, 8.652], [6.344, 2.37, 15.808], [4.918, 9.956, 10.367], [7.476, 6.746, 9.691], [3.397, 9.637, 14.708], [10.486, 5.66, 11.561], [2.25, 3.021, 11.777], [9.268, 8.491, 12.107], [7.817, 2.724, 15.175], [1.106, 8.886, 6.195], [7.662, 8.184, 11.986], [4.436, 5.568, 5.797], [0.708, 10.421, 5.735], [0.371, 2.714, 10.055], [4.964, 9.688, 5.796], [10.241, 6.297, 6.591], [1.336, 2.779, 5.692], [9.118, 0.834, 12.848], [2.951, 8.497, 13.644], [8.299, 0.774, 11.428], [3.769, 3.277, 11.083], [8.72, 10.353, 10.126], [1.417, 7.988, 13.941], [9.664, 5.423, 10.161], [2.011, 4.146, 6.325], [9.778, 9.212, 10.724], [1.316, 8.785, 7.822], [4.153, 4.334, 8.277], [10.301, 4.149, 12.241], [5.995, 3.208, 6.268], [0.04, 7.7, 5.813], [4.352, 5.691, 7.418], [9.828, 6.982, 12.337], [9.34, 9.712, 13.222], [7.597, 3.036, 6.162], [9.241, 5.176, 5.923], [2.782, 10.35, 9.146], [0.625, 2.861, 11.656], [6.968, 8.041, 10.512], [9.753, 3.099, 7.634], [7.444, 9.399, 9.689], [5.626, 4.54, 5.403], [3.855, 8.33, 7.717], [4.02, 8.399, 6.087], [4.667, 7.1, 5.351], [5.421, 1.825, 5.664], [1.115, 1.322, 7.843], [4.726, 3.535, 12.325], [2.792, 3.655, 7.678], [5.012, 0.698, 8.014], [2.661, 8.774, 8.739], [3.067, 4.83, 5.283], [7.831, 4.299, 14.689], [8.626, 5.834, 8.979], [9.508, 3.113, 19.67], [5.855, 5.129, 19.861], [2.342, 2.042, 23.716], [4.34, 7.968, 18.376], [3.922, 9.566, 19.592], [5.686, 10.387, 16.322], [7.592, 8.44, 23.289], [2.34, 5.854, 22.194], [0.592, 8.441, 23.291], [0.592, 3.19, 23.291], [7.592, 6.967, 21.901], [9.335, 0.412, 20.048], [0.591, 9.692, 21.706], [3.338, 9.214, 12.234], [0.592, 1.718, 21.901], [5.843, 7.295, 23.715], [0.592, 4.442, 21.708], [4.311, 8.927, 16.37], [9.34, 9.734, 23.662], [4.484, 2.492, 18.605], [2.392, 5.622, 20.083], [7.545, 8.034, 18.26], [9.341, 2.042, 23.715], [9.365, 5.668, 20.071], [4.093, 8.44, 23.292], [7.591, 1.717, 21.901], [5.957, 1.37, 17.676], [5.841, 5.854, 22.193], [3.329, 4.53, 14.664], [0.825, 3.166, 17.756], [3.702, 7.06, 13.566], [5.651, 7.659, 15.703], [2.341, 7.293, 23.717], [5.834, 10.489, 19.773], [5.841, 0.604, 22.19], [9.342, 7.293, 23.716], [7.222, 2.663, 18.57], [2.247, 8.37, 19.842], [4.09, 4.44, 21.71], [0.567, 9.634, 19.577], [7.591, 9.691, 21.705], [2.332, 6.971, 18.386], [4.09, 9.69, 21.708], [2.859, 2.341, 16.368], [2.339, 9.735, 23.665], [2.341, 0.605, 22.192], [0.592, 6.968, 21.902], [9.342, 0.605, 22.19], [5.842, 2.044, 23.716], [5.841, 4.486, 23.667], [7.846, 0.306, 17.856], [8.206, 5.246, 17.823], [7.592, 3.189, 23.291], [4.092, 1.718, 21.902], [9.417, 8.406, 19.9], [4.091, 6.966, 21.905], [7.589, 4.441, 21.708], [2.339, 4.484, 23.668], [7.798, 4.234, 19.566], [9.342, 5.854, 22.192], [7.776, 9.638, 19.513], [9.012, 2.757, 16.292], [0.619, 0.568, 18.151], [0.527, 8.131, 15.842], [3.977, 4.197, 19.575], [9.341, 4.483, 23.664], [2.367, 0.39, 20.079], [2.333, 1.686, 18.205], [5.842, 9.735, 23.664], [0.654, 4.27, 19.52], [9.335, 6.983, 18.423], [4.092, 3.189, 23.292], [2.23, 4.234, 16.331], [8.232, 1.573, 14.007], [5.487, 5.508, 13.636], [3.607, 10.493, 17.842], [2.067, 5.812, 13.708], [10.119, 9.726, 15.812], [9.418, 1.765, 18.123], [9.351, 7.005, 16.215], [5.922, 6.246, 17.546], [0.645, 5.732, 18.075], [2.288, 3.055, 19.8], [0.527, 8.216, 17.994], [7.768, 9.207, 15.829], [3.498, 5.18, 17.819], [4.074, 2.01, 14.372], [9.382, 4.903, 15.97], [2.523, 7.689, 16.482], [0.736, 5.185, 15.203]]}, "structure_after_r2SCAN": {"cell_angstrom": [10.5, 10.5, 29.0], "elements": "O O O O O Si O Si O O O O Si O Si O Si O Si O O O O Si O Si Si Si O Si O O O Si O Si Si O Si Si O O Si O O Si O Si O O O O O O O Si Si O O O O Si O O O O O O Si O O Si O O O O Hf O Hf Hf Hf Hf O O O O O O O Hf O O O O O O Hf O Hf Hf O O O O O O Hf O O O O Hf O Hf O O O Hf O Hf O O O O Hf O O O O O Hf Hf Hf O O Hf Hf O O Hf O Hf Hf Hf Sc O Sr O Sc O Sc O Sr O O O Sr O Sr Sc O O", "tags": "111010001010100110011111111010010001111111010010001100111010000001000010112111222221212221211121221211112122112121212222221122122212111112112112111111111111111111", "positions_angstrom": [[4.037, 1.931, 10.174], [3.014, 7.938, 10.054], [5.536, 7.691, 10.917], [7.817, 4.798, 8.049], [1.678, 5.749, 11.617], [1.522, 1.25, 6.298], [5.402, 3.393, 7.792], [4.64, 0.647, 6.429], [0.297, 1.507, 12.455], [2.52, 8.545, 5.478], [4.007, 4.446, 9.881], [1.077, 5.396, 6.779], [4.204, 0.56, 9.402], [9.558, 6.74, 8.01], [8.636, 4.002, 6.893], [9.374, 0.854, 9.006], [4.223, 8.633, 10.92], [3.071, 0.876, 6.184], [10.462, 2.067, 8.652], [6.876, 2.111, 15.89], [4.926, 9.997, 10.372], [7.509, 6.759, 9.669], [3.971, 9.194, 14.684], [10.604, 5.587, 11.502], [2.388, 3.105, 11.813], [9.435, 8.417, 12.018], [8.314, 2.501, 15.236], [1.106, 8.886, 6.195], [7.817, 8.151, 11.945], [4.436, 5.568, 5.797], [0.708, 10.421, 5.735], [0.487, 2.688, 10.034], [4.964, 9.688, 5.796], [10.241, 6.297, 6.591], [1.336, 2.779, 5.692], [9.407, 0.718, 12.803], [3.394, 8.149, 13.59], [8.49, 0.704, 11.451], [3.891, 3.281, 11.054], [8.811, 10.322, 10.102], [1.917, 7.532, 13.929], [9.672, 5.38, 10.151], [2.011, 4.146, 6.325], [9.88, 9.151, 10.618], [1.316, 8.785, 7.822], [4.153, 4.334, 8.277], [10.388, 4.086, 12.207], [5.995, 3.208, 6.268], [0.04, 7.7, 5.813], [4.352, 5.691, 7.418], [9.998, 6.93, 12.286], [9.627, 9.599, 13.156], [7.597, 3.036, 6.162], [9.241, 5.176, 5.923], [2.777, 10.346, 9.143], [0.776, 2.839, 11.628], [7.058, 8.058, 10.497], [9.753, 3.099, 7.634], [7.5, 9.426, 9.688], [5.626, 4.54, 5.403], [3.855, 8.33, 7.717], [4.02, 8.399, 6.087], [4.667, 7.1, 5.351], [5.421, 1.825, 5.664], [1.115, 1.322, 7.843], [4.957, 3.455, 12.213], [2.792, 3.655, 7.678], [5.012, 0.698, 8.014], [2.661, 8.774, 8.739], [3.067, 4.83, 5.283], [8.317, 4.082, 14.796], [8.626, 5.834, 8.979], [10.245, 2.722, 19.565], [6.604, 4.764, 19.762], [3.119, 1.65, 23.608], [5.099, 7.603, 18.255], [4.677, 9.193, 19.49], [6.423, 9.989, 16.192], [8.368, 8.048, 23.181], [3.117, 5.462, 22.086], [1.368, 8.049, 23.184], [1.368, 2.798, 23.184], [8.368, 6.575, 21.793], [10.099, 0.035, 19.93], [1.367, 9.3, 21.599], [3.484, 9.076, 12.266], [1.369, 1.326, 21.794], [6.619, 6.903, 23.608], [1.369, 4.049, 21.601], [5.021, 8.546, 16.26], [10.116, 9.342, 23.555], [5.188, 2.103, 18.538], [3.144, 5.246, 19.979], [8.273, 7.645, 18.195], [10.117, 1.65, 23.607], [10.148, 5.274, 19.973], [4.869, 8.048, 23.185], [8.367, 1.325, 21.793], [6.627, 0.929, 17.636], [6.617, 5.461, 22.086], [3.932, 4.308, 14.608], [1.505, 2.768, 17.654], [4.155, 6.754, 13.282], [6.301, 7.234, 15.528], [3.118, 6.901, 23.61], [6.592, 10.112, 19.673], [6.617, 0.212, 22.083], [10.118, 6.901, 23.609], [7.895, 2.238, 18.557], [3.021, 8.0, 19.744], [4.866, 4.048, 21.602], [1.329, 9.26, 19.487], [8.367, 9.299, 21.598], [3.1, 6.591, 18.301], [4.866, 9.298, 21.6], [3.564, 2.052, 16.27], [3.115, 9.343, 23.558], [3.117, 0.213, 22.084], [1.368, 6.576, 21.794], [10.118, 0.213, 22.082], [6.618, 1.652, 23.608], [6.617, 4.093, 23.56], [8.58, -0.083, 17.746], [8.933, 4.865, 17.772], [8.368, 2.797, 23.184], [4.868, 1.326, 21.795], [10.162, 8.032, 19.832], [4.868, 6.574, 21.797], [8.366, 4.048, 21.6], [3.115, 4.092, 23.561], [8.525, 3.816, 19.477], [10.118, 5.462, 22.085], [8.532, 9.266, 19.412], [9.599, 2.436, 16.237], [1.385, 0.178, 18.049], [1.201, 7.769, 15.838], [4.726, 3.825, 19.471], [10.117, 4.091, 23.557], [3.137, 0.016, 19.968], [3.072, 1.342, 18.09], [6.618, 9.343, 23.557], [1.382, 3.889, 19.407], [10.063, 6.608, 18.376], [4.868, 2.797, 23.185], [2.874, 3.944, 16.249], [8.572, 1.416, 13.996], [6.004, 5.376, 13.666], [4.416, 10.155, 17.739], [2.547, 5.413, 13.49], [10.82, 9.37, 15.706], [10.165, 1.374, 18.026], [10.036, 6.649, 16.177], [6.675, 5.851, 17.417], [1.416, 5.336, 17.922], [3.016, 2.695, 19.678], [1.262, 7.828, 17.956], [8.487, 8.838, 15.727], [4.261, 4.811, 17.726], [4.747, 1.846, 14.278], [10.031, 4.56, 15.918], [3.239, 7.288, 16.4], [1.332, 4.752, 15.04]]}, "run_times": ["melt and quench of 2 cells with the learned potential PET-MAD, 64 runs (162 atoms): 1,805 to 4,701 s each on 4 vCPUs (AMD EPYC, Intel Xeon).", "r²SCAN relaxation, 128 runs (162 atoms): 118 to 1,779 s each on 16 vCPUs (AMD EPYC, Intel Xeon).", "HSE06 single point, 4 runs (162 atoms): 430 to 992 s each on 16 vCPUs (AMD EPYC, Intel Xeon)."]}